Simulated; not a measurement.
{"formula": "Ba2B2O5", "space_group": "P2_1/c", "property": "band gap under pressure", "method": {"name": "r²SCAN, from cells of slightly less and more volume with the shape and atoms relaxed, at 0 K", "program": "dft", "known_error": "In our tests of r²SCAN on nine mostly stiff crystals without moments, the gap's dE/d ln V was on average 1.0 eV from the measured one and its dE/dP 7 meV per GPa, though a soft crystal's error per GPa can be many times that."}, "notes": ["The remaining notes are on the crystal's structure and ground state.", "The gap in r²SCAN is typically 20 to 30% too narrow, by our tests."], "structure": {"cell": {"a": 8.467, "b": 5.517, "c": 12.229, "beta": 92.04}, "sites": [["Ba", "4e", 0.1164, 0.0337, 0.3661], ["Ba", "4e", 0.3793, 0.5761, 0.1531], ["B", "4e", 0.1604, 0.0334, 0.079], ["B", "4e", 0.3354, 0.5598, 0.4048], ["O", "4e", 0.1056, 0.6103, 0.6598], ["O", "4e", 0.1483, 0.2222, 0.5731], ["O", "4e", 0.2433, 0.6033, 0.4982], ["O", "4e", 0.3555, 0.1615, 0.8603], ["O", "4e", 0.3904, 0.7329, 0.8586]], "relaxed_in": "r²SCAN", "starting_structure": "a calculated one from the Materials Project"}, "values": {"gap_slope_with_pressure_meV_per_GPa": 80.2, "gap_slope_with_log_volume_eV": -4.9, "least_direct_gap_slope_with_log_volume_eV": -4.91, "hydrostatic_bulk_modulus_GPa": 61.1}, "ground_state": {"method": "r²SCAN", "program": "dft", "energy_above_hull_meV_per_atom": 4, "band_gap_eV": 4.62, "magnetic_order": "none"}, "notes_on_the_results": {"notes": ["With 2% less and more volume (steps of 0.02 in ln V), and the shape and atoms relaxed, the pressure changes by +1.27 and −1.17 GPa, which is a bulk modulus of 61.1 GPa. Each 1% of volume changes a by 0.18%, b by 0.22% and c by 0.58%, and the angles too.", "The r²SCAN gap changes by +98 meV when squeezed and by −98 meV when stretched, so dE/d ln V is −4.90 eV and dE/dP is 80.2 meV per GPa.", "The least direct gap changes by +99 meV when squeezed and by −97 meV when stretched, so its dE/d ln V is −4.91 eV and its dE/dP is 80.4 meV per GPa."]}, "run_times": {"this_property": ["r²SCAN relaxation in a fixed cell, 9 runs (36 atoms, 72 k-points): from 24 s (3 steps) to 50 s (6 steps) on 16 vCPUs (AMD EPYC), summing to 5.2 min.", "r²SCAN single point with band energies, 3 runs (36 atoms, 18 k-points, bands at 34 k-points): 13 to 16 s each on 16 vCPUs (AMD EPYC), summing to 44 s.", "Together these used 95 vCPU-minutes."]}}